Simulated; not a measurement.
{"formula": "Ni3RhSe4", "space_group": "P-43m", "property": "magnetic ground state among collinear orders", "method": {"name": "r²SCAN", "program": "dft", "known_error": "On metals of V to Ni other than oxides and halides in our tests, it told rightly whether a magnet has a net moment or is an antiferromagnet in 82 of 96, made strong magnets' net moments 14% too large on average, and gave moments to 13 of 22 that have no magnetic order. Its competing phases and elements may have used any of our builds. Put on one zero, their energies agreed within 0.13 meV per atom in nine of ten, but about one magnetic run in fifty ended in another state."}, "structure": {"cell": {"a": 5.254}, "sites": [["Ni", "3c", 0, 0.5, 0.5], ["Rh", "1b", 0.5, 0.5, 0.5], ["Se", "4e", 0.2315, 0.2315, 0.2315]], "relaxed_in": "r²SCAN", "starting_structure": "a calculated one from the Alexandria database"}, "values": {"magnetic_order": "none", "kind_of_order_is_decided_in_this_method": true, "net_moment_μB_per_formula_unit": 0.0}, "ground_state": {"method": "r²SCAN", "program": "dft", "energy_above_hull_meV_per_atom": 103}, "notes_on_the_results": {"notes": ["No lower state came from starting with parallel or opposed spins."]}}